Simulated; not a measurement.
{"formula": "PbTiO4", "space_group": "I4_1md", "property": "electric field gradients and quadrupole couplings", "method": {"name": "r²SCAN", "program": "dft", "known_error": "In our tests on 74 crystals, 83 quadrupole couplings of various elements lay typically 10% from the measured ones, and within 25% four times in five, though small ones can be far off."}, "notes": ["The gradients are for atoms at rest. Vzz is the tensor's principal value of largest size. A coupling is the size of eQVzz/h, for the isotope's tabulated quadrupole moment Q (Stone, IAEA, INDC(NDS)-0833, 2021). A site's number counts its element's sites in the structure's order.", "Spin–orbit coupling is left out, which can move the gradients at and beside Pb. In our tests it moved some heavy elements' by next to nothing, and Bi's in Bi₂Se₃ by over half.", "We haven't compared a gradient at Pb with measurement, so the known error doesn't cover it.", "The remaining notes are on the crystal's structure and ground state.", "The gap in r²SCAN is typically 20 to 30% too narrow, by our tests."], "caution": "Some of these results are doubtful; see the notes after them.", "values": {"sites": {"Pb": {"Vzz_1e21_V_per_m2": 20.2, "asymmetry": 0.5}, "Ti": {"Vzz_1e21_V_per_m2": 3.26, "asymmetry": 0.81, "Vzz_axis": "at right angles to c (towards a neighbouring O)", "isotope": "49Ti", "quadrupole_coupling_size_MHz": 19.5, "highest_NQR_line_MHz": 3.88}, "O1": {"Vzz_1e21_V_per_m2": 5.35, "asymmetry": 0.96, "isotope": "17O", "quadrupole_coupling_size_MHz": 3.31, "highest_NQR_line_MHz": 0.881}, "O2": {"Vzz_1e21_V_per_m2": -9.39, "asymmetry": 0.66, "isotope": "17O", "quadrupole_coupling_size_MHz": 5.81, "highest_NQR_line_MHz": 1.63}}}, "structure": {"cell": {"a": 6.745, "c": 6.41}, "sites": [["Pb", "4a", 0, 0, 0], ["Ti", "4a", 0, 0, 0.4947], ["O", "8b", 0, 0.3021, 0.5214], ["O", "8b", 0, 0.3105, 0.9758]], "relaxed_in": "r²SCAN", "starting_structure": "a calculated one from the Alexandria database"}, "ground_state": {"method": "r²SCAN", "program": "dft", "energy_above_hull_meV_per_atom": 75, "magnetic_order": "none"}, "notes_on_the_results": {"notes": ["Where the asymmetry is near 1, Vzz's sign and axis say little."]}, "run_times": {"this_property": ["r²SCAN single point with electric field gradients (12 atoms, 256 k-points): 11 s on 4 vCPUs (AMD EPYC)."]}}